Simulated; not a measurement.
{"formula": "Sr2CaPd6Pt3", "space_group": "R-3m", "property": "optical response and colour of a metal", "method": {"name": "r²SCAN", "program": "dft", "known_error": "In our tests on 21 metals, its reflectance near 633 nm missed the measured one by 4 percentage points in the median, but by 19 to 28 in copper, TiN and AuAl₂, and in an earlier test by 38 in VN."}, "notes": ["The spectrum is that of independent particles, without local fields or spin–orbit coupling. The free electrons' damping isn't calculated, but taken as 0.1 eV. The transitions between bands are smeared by 0.1 eV, and their lifetimes, which would smooth peaks and dips, are left out.", "A reflectance is a flat surface's at normal incidence, and the colour is that of its mirror reflection in daylight. They and ε are means over polarisations. The film is free-standing and has that mean ε, and the sunlight is AM1.5G. The sphere is far smaller than the wavelength, and a value for a range is a mean over photon energy.", "The lowest plasmon is taken as the first energy at which ε₁ rises through zero with an ε₂ under 2, or under 5 if that zero is sharp. The strongest peak of energy loss can lie far higher. Over 8 eV ε₁ often grazes zero, so the plasmon can be many eV wide, and another zero could have counted. Its energy hasn't been tested against measurement."], "structure": {"cell": {"a": 5.437, "c": 26.725}, "sites": [["Sr", "6c", 0, 0, 0.1395], ["Ca", "3a", 0, 0, 0], ["Pd", "18h", 0.1661, 0.8339, 0.2511], ["Pt", "3b", 0, 0, 0.5], ["Pt", "6c", 0, 0, 0.3322]], "relaxed_in": "r²SCAN", "starting_structure": "a calculated one from the Open Quantum Materials Database"}, "values": {"unscreened_plasma_energy_of_free_electrons_eV": 2.76, "least_unscreened_plasma_energy_over_polarisations_eV": 2.45, "polarisation_of_plasmon_and_onset": "across c", "lowest_plasmon_eV": 9.09, "interband_onset_eV": null, "reflectance_percent": {"450 nm": 53, "550 nm": 57, "633 nm": 59, "650 nm": 59}, "permittivity_at_633_nm": {"ε1": -6.0, "ε2": 20}, "interband_ε2": {"0.5 eV": 47, "0.75 eV": 43, "1 eV": 51, "1.25 eV": 42, "1.5 eV": 26, "2 eV": 19, "3 eV": 9.8, "5 eV": 5.1}, "plasmonic_quality_−ε1/ε2_at_633_nm": 0.3, "colour_CIELAB": {"L*": 80, "a*": 0, "b*": 4, "C*": 4}, "sunlight_absorbed_by_an_opaque_piece_percent": 39, "daylight_through_a_10_nm_film_percent": 26, "width_of_hyperbolic_range_eV": 0.0, "absorption_of_a_small_sphere_in_water_um2_per_um3": {"400 to 700 nm": 19, "700 to 1350 nm": 4.8}, "mean_interband_ε2_from_800_to_2500_nm": 42}, "ground_state": {"method": "r²SCAN", "program": "dft", "energy_above_hull_meV_per_atom": 88, "magnetic_order": "none"}, "notes_on_the_results": {"notes": ["The free electrons' plasma energy is 2.76 eV (2.9 across c and 2.4 along c). The plasmon is given for light polarised across c, where the crystal conducts best. That polarisation's ε₁ first rises through zero at 0.79 eV, but with an ε₂ of 38 that is too damped to count as a plasmon. The lowest zero that is sharp, or has little loss, is the plasmon at 9.09 eV. By axis, the lowest plasmons are: none under 8 eV (a zero at 0.79 eV is too damped) across c and 7.99 eV (a zero at 0.54 eV is too damped) along c.", "For light polarised across c, the ε₂ of the transitions between bands is already over 1 at 0.3 eV, the lowest energy that is looked at, so no onset is given. A clear window, in which it stays under 1 just above the plasmon, is looked for only where the plasmon lies under 5 eV.", "At 633 nm, by axis, ε is −2.5 + 17i across c and −13 + 26i along c. Depending on the polarisation, it reflects 54% across c and 68% along c, a contrast of 14 points.", "The absorption of a small sphere of it in water has no strong, clear peak between 0.5 and 5 eV, but rises to 93 μm² per μm³ by 5 eV. The sphere's plasmon needs ε₁ near −3.5 and a small ε₂.", "From 0.55 eV to 0.79 eV, ε₁ is negative for one polarisation and positive for another. But to count as hyperbolic it has to be larger in size than ε₂ in both, and no such range is 0.05 eV wide. Within that stretch it comes nearest at 0.59 eV, where ε is −6.1 + 46i across c and 8.8 + 55i along c."]}, "run_times": {"this_property": ["r²SCAN single point with independent-particle optics (12 atoms, 256 k-points, 224 bands, k·p interpolation between the k-points): 3.6 min on 4 vCPUs (Intel Xeon)."]}}